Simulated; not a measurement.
{"formula": "In2Se3", "space_group": "I4_1/amd", "property": "band gap", "method": {"name": "HSE06, without phonons or spin–orbit coupling, but for the values that name the coupling", "program": "dft", "known_error": "In our tests on 150 semiconductors to which it gave 1 to 4 eV, HSE06 missed the measured gap by 0.3 eV on average, and was up to about 1 eV too narrow in ionic ones."}, "notes": ["Whether the gap is direct is left open, since the calculated cell is nearly 3 copies of a smaller one, whose bands it folds together."], "values": {"band_gap_eV": 1.06, "gap_type": null, "least_direct_gap_eV": null, "band_gap_with_spin_orbit_eV": 1.05}, "measured": ["Measured on In2Se3 (phase not stated): band gap 1.36 eV.", "Measured on In2Se3 (phase not stated): band gap 1.3 eV (indirect, bulk).", "Measured on In2Se3 (alpha, 3R rhombohedral, R3m): band gap 1.42 eV (single crystal, UV-vis absorption)."], "structure": {"origin_choice": 2, "cell": {"a": 8.008, "c": 33.854}, "sites": [["In", "8c", 0, 0, 0], ["In", "8e", 0, 0.25, 0.2046], ["In", "16h", 0, 0.0231, 0.6671], ["Se", "16h", 0, 0.0049, 0.0793], ["Se", "16h", 0, 0.0082, 0.7488], ["Se", "16h", 0, 0.0239, 0.4134]], "relaxed_in": "r²SCAN+rVV10", "starting_structure": "a guess, made by putting other elements into another crystal's structure, and relaxing or resizing it with learned potentials"}, "ground_state": {"method": "r²SCAN+rVV10", "program": "dft", "energy_above_hull_meV_per_atom": 0, "band_gap_eV": 0.7, "magnetic_order": "none"}, "notes_on_the_results": {"notes": ["The gap with spin–orbit coupling is HSE06's, less the 0.01 eV that the coupling takes from the gap in r²SCAN on this structure."]}, "run_times": {"this_property": ["HSE06 single point with band energies (40 atoms, 9 k-points, bands at 1 k-point): 60 s on 32 vCPUs (Intel Xeon).", "r²SCAN single point (40 atoms, 9 k-points): 22 s on 4 vCPUs (Intel Xeon).", "r²SCAN single point (40 atoms, 75 k-points): 25 s on 16 vCPUs (Intel Xeon).", "r²SCAN single point with band energies, 2 runs (40 atoms, 25 k-points): 40 s (bands at 15 k-points) and 41 s (bands at 27 k-points) on 16 vCPUs (Intel Xeon).", "r²SCAN+SOC single point with band energies (40 atoms, 25 k-points, with a search for the band edges over many further k-points): 92 s on 16 vCPUs (Intel Xeon).", "Together these used 86 vCPU-minutes.", "Of these, the runs added for a study of the band edges with spin–orbit coupling (methods run: r²SCAN, r²SCAN+SOC) used 54 vCPU-minutes.", "A calculation may also rest on runs that weren't added for it."]}}